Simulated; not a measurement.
{"property": "capture of carriers at a defect's level", "host": "β-Si₃N₄", "formula": "Si3N4", "space_group": "P6_3/m", "defect": "C on a site of Si next to C on a site of Si", "symbol": "C_Si–C_Si", "level": "(-1/-2)", "method": "Every value is calculated by DFT, and not measured, in our plane-wave PAW DFT code. Each is under its method's name: the screened hybrid HSE06; DD-r²SCAN, which is r²SCAN with a share of 1/ε∞ = 0.248 of unscreened exact exchange; the middle-range hybrid HISS; or plain r²SCAN, whose gap is too narrow. The cell has 168 sites, on r²SCAN's lattice, with one mean-value k-point and smooth cutoffs centred on 480 eV (HSE06 and HISS) and 510 eV (DD-r²SCAN and r²SCAN). Each charge's start came from a search of many sites, shapes and spins in r²SCAN and HSE06, on an earlier build. HSE06 relaxed those starts. To find two states that a downhill path joins, one charge's structure is then given the other charge and relaxed. Each method relaxed both states at those spins, and followed each along the line through the minima, with closed shells kept unpolarised. Lower electronic states were searched for at both minima's structures, and not at the other points. The points take a looser SCF tolerance than the default, which moved a test's energy by under 0.2 meV. Where the carrier leaves its orbital on the defect, the difference of the two curves is extended as a straight line. Levels have Kumagai and Oba's correction (Phys. Rev. B 89, 195205), and count from that method's own band edges. The ions beyond the cell are added, as a second vibration that a point charge displaces, to the relaxation energies, Huang–Rhys factors, light, barriers and cross-sections. Cross-sections follow Alkauskas, Yan and Van de Walle (Phys. Rev. B 90, 075202), on each method's anharmonic curves. All take HSE06's electron–phonon coupling with the bands within 26 meV of the edge, uncorrected for the cell's charge, and a point charge's Sommerfeld factor at HSE06's harmonic mean mass. That analysis is by our own code. There is no spin–orbit coupling, dispersion term, vibrational entropy or narrowing of the gap by vibrations.", "lab_check": {"result": "This kind missed most of the marks that were set before it was compared with measurements. Only its levels passed. The figures are HSE06's, mostly for Si, Ge and GaN, and no gate oxide or silicon nitride was checked.", "levels": "Passed in HSE06 and DD-r²SCAN, and missed in the other two. 55 of 57 were found, and missed by 0.13 eV on average (10% of the gap), and by up to 0.67. DD-r²SCAN's missed by 0.13, HISS's by 0.18 and r²SCAN's by 0.28. Differences within a host missed by 0.14 eV, which is 90% of their mean size, though those over 0.2 eV had the right sign in 93% of pairs. The only three in oxides (Ga₂O₃ and ZnO) were all about 0.4 eV too shallow (34 to 71% of their depth). HSE06's gaps of GaN and AlN are 8% too narrow, and the other hybrids' 5 to 16% too wide. Oxides' gaps may be further off.", "relaxation_energies": "Missed. 20 were too large by 0.17 eV on average (53% of the measured mean), as an offset and not a factor, and the other hybrids' were larger still. In GaN about 0.07 eV of that comes from how the measured ones are defined. Changes within a host were good to 28%, and those over 0.1 eV had the right sign in 96% of pairs. Ten phonon energies were 37% too low, largely as they leave out the ions beyond the cell.", "light": "Missed. All 16 energies were too low, by 0.45 eV on average (17%; DD-r²SCAN's missed by 12% and HISS's by 11%) and by up to 1.3 in ZnO, though changes over 0.2 eV within a host all had the right sign. Ten widths in GaN were within 11% on average, but their order was unreliable.", "cross_sections": "Missed badly. 30 of 44 got a value. The 16 that release under three times their relaxation energy were off by a median factor of 10, and by up to 10⁵. The other 14 were off by a median factor of about 6,000, and by up to 10¹⁰ or more, nearly all too low, as were all 7 at attractive centres.", "barriers": "Missed. The cross-sections' own had a value for only 11, which missed by 0.02 eV on average, or as much as their size. Of the 16 classical barriers on the curves, 8 were under 0.1 eV, and the rest were 0.12 to 2.3 eV. So a high barrier or a small cross-section here doesn't show that the real capture is slow."}, "known_error": "A random sample, of 69 levels of 25 defects, was repeated in HSE06 in a cell about twice as large, at one k-point. In gaps over 2 eV the levels moved by 0.3% of the gap on average, the relaxation energies by 1.5% of their mean and the barriers by 5% of theirs. In narrower gaps those were 1.3%, 7% and 27%, the last mostly in a few cases. Cross-sections typically moved under twofold, but at worst by over 10⁵ (in Ge). By the later, fuller set of those repeats, about one in nine distances between the minima, and one in seven Huang–Rhys factors, moved by 10% or more. Searching 26 crossings in all coordinates changed their barriers by about 20% of their mean, and lowered 5 by over 0.1 eV. In a small cell, VASP's HSE06 repeated 172 sums of the two relaxation energies to 0.3% of their mean in the wider gaps, and to 0.5% in the narrower. In one more it ended in another electronic state, and was 55% higher. A barrier that rests on an extended curve is rough. Searching 61 defects again, with three times the random moves, found a lower state at 7 of their 183 stable charges (4%).", "definitions": "Q is the mass-weighted distance along the straight line from the higher charge's minimum (x = 0) to the lower's (x = 1). A charge's relaxation energy is its energy at the other's structure above its own minimum. Its phonon energy is from the cell's curvature along Q about that minimum, and its Huang–Rhys factor counts the phonons in its relaxation. A barrier on the curves is the least classical energy at which the two states meet, with the carrier at its band's edge. Tunnelling or a crossing off the line can make a real activation energy far lower, and a repulsive centre's field adds to it. Marcus's is (released − λ)²/4λ, for the mean relaxation energy λ, where the two are within twofold. A capture is inverted if it releases more than the final charge's relaxation energy. Light's energies are vertical ones, between the level and that band's edge. They're given where they lie in the gap and both charges keep the carrier on the defect, and don't show that it glows. A width is at half height, for a Gaussian. It takes one vibration along the line for all those in the cell, and so is narrower than they would give wherever soft and stiff ones both take part. A cross-section is for direct capture by many phonons alone, into one final structure, and is the coefficient over √(3kT/m), with the density-of-states mass. It leaves out capture through excited or hydrogen-like states, other vibrations, Auger capture and light, so a real one can be far larger. The carrier is taken to be in its band, though many oxides trap holes by themselves. A host's atom between the sites, with an empty site beside it, has sometimes just swung aside by about 1 Å, with its bonds whole. A small v is a vacancy.", "notes_with_values_in_HSE06_unless_they_name_another_method": ["Some of these results are doubtful; see the notes after them."], "band_gap_eV": {"HSE06": 5.77, "DD-r²SCAN": 6.95, "HISS": 6.62, "r²SCAN": 4.99}, "level_above_valence_band_eV": {"HSE06": 1.41, "DD-r²SCAN": 2.03, "HISS": 1.95, "r²SCAN": 0.91}, "distance_between_the_minima_u½Å": {"HSE06": 1.0, "DD-r²SCAN": 1.0, "HISS": 1.0, "r²SCAN": 0.81}, "longest_move_of_an_atom_Å": {"HSE06": 0.1, "DD-r²SCAN": 0.1, "HISS": 0.1, "r²SCAN": 0.08}, "part_of_each_relaxation_energy_from_ions_beyond_the_cell_eV": 0.21, "states": [{"charge": -1, "net_spin_μB": 1, "structure_in_HSE06": "One C lies 0.87 Å from a 4-fold site of Si, with 3 N at 1.45 to 1.49 Å and 1 C at 1.53 Å. One C lies 0.86 Å from a 4-fold site of Si, with 3 N at 1.45 to 1.49 Å and 1 C at 1.53 Å. Those two atoms are 1.53 Å apart.", "relaxation_is_a_rough_one_from_an_extended_curve_in": "r²SCAN", "relaxation_energy_eV": {"HSE06": 0.68, "DD-r²SCAN": 0.89, "HISS": 0.95, "r²SCAN": 0.35}, "phonon_energy_meV": {"HSE06": 71, "DD-r²SCAN": 75, "HISS": 77, "r²SCAN": 49}, "Huang_Rhys_factor": {"HSE06": 8.3, "DD-r²SCAN": 11.0, "HISS": 11.0, "r²SCAN": 4.4}}, {"charge": -2, "net_spin_μB": 0, "structure_in_HSE06": "One C lies 0.86 Å from a 4-fold site of Si, with 3 N at 1.44 to 1.49 Å and 1 C at 1.53 Å. One C lies 0.86 Å from a 4-fold site of Si, with 3 N at 1.44 to 1.49 Å and 1 C at 1.53 Å. Those two atoms are 1.53 Å apart.", "relaxation_energy_eV": {"HSE06": 0.9, "DD-r²SCAN": 0.96, "HISS": 0.99, "r²SCAN": 0.65}, "phonon_energy_meV": {"HSE06": 78, "DD-r²SCAN": 82, "HISS": 84, "r²SCAN": 77}, "Huang_Rhys_factor": {"HSE06": 10.0, "DD-r²SCAN": 11.0, "HISS": 11.0, "r²SCAN": 7.3}}], "electron_capture": {"reaction": "C_Si–C_Si(-1) + e⁻ → C_Si–C_Si(-2)", "centre": "repulsive", "energy_released_eV": {"HSE06": 4.35, "DD-r²SCAN": 4.92, "HISS": 4.67, "r²SCAN": 4.08}, "barrier_on_the_curves_eV": {"HSE06": "over 2.5", "DD-r²SCAN": "over 2.5", "HISS": "over 2.5", "r²SCAN": "over 2.5"}, "Marcus's_barrier_eV": {"HSE06": "over 2.5", "DD-r²SCAN": "over 2.5", "HISS": "over 2.5", "r²SCAN": "over 2.5"}, "emitted_light_eV": {"HSE06": 3.45, "DD-r²SCAN": 3.96, "HISS": 3.68, "r²SCAN": 3.43}, "its_width_at_0_K_eV": {"HSE06": 0.67, "DD-r²SCAN": 0.69, "HISS": 0.71, "r²SCAN": 0.65}, "absorbed_light_that_frees_the_carrier_eV": {"HSE06": 5.04, "DD-r²SCAN": 5.8, "HISS": 5.62}, "doubts_on_the_cross_section": "In HSE06 the capture releases over three times its relaxation energy, where one vibration gives far too little, and other routes usually take over.", "direct_multiphonon_cross_section_at_300_K_cm²": {"HSE06": "under 1e-24", "DD-r²SCAN": "under 1e-24", "HISS": "under 1e-24", "r²SCAN": "under 1e-24"}, "in_HSE06": {"coupling_eV_per_u½Å": 0.022, "coupling_taken_at": "C_Si–C_Si(-1)", "Sommerfeld_factor_at_300_K": 0.0019}}, "hole_capture": {"reaction": "C_Si–C_Si(-2) + h⁺ → C_Si–C_Si(-1)", "centre": "attractive", "energy_released_eV": {"HSE06": 1.41, "DD-r²SCAN": 2.03, "HISS": 1.95, "r²SCAN": 0.91}, "barrier_rests_on_an_extended_curve_in": "HSE06, DD-r²SCAN, HISS and r²SCAN", "barrier_on_the_curves_eV": {"r²SCAN": "0.2 to 0.3, by where the extension begins"}, "Marcus's_barrier_eV": {"HSE06": 0.12, "DD-r²SCAN": 0.33, "HISS": 0.25, "r²SCAN": 0.09}, "emitted_light_eV": {"HSE06": 0.73, "DD-r²SCAN": 1.15, "HISS": 1.01}, "its_width_at_0_K_eV": {"DD-r²SCAN": 0.63, "HISS": 0.67}, "absorbed_light_that_frees_the_carrier_eV": {"HSE06": 2.31, "DD-r²SCAN": 2.99, "HISS": 2.95, "r²SCAN": 1.56}, "doubts_on_the_cross_section": "A value over 4.2e-14 cm² passes what s-wave scattering allows at 300 K, so it only shows that the capture is very fast.", "direct_multiphonon_cross_section_at_300_K_cm²": {"HSE06": 1.5e-13, "DD-r²SCAN": 4.9e-15, "HISS": 2.5e-14}, "its_range_among_the_hybrids_in_decades": 1.5, "in_HSE06": {"coupling_eV_per_u½Å": 0.13, "coupling_taken_at": "C_Si–C_Si(-1)", "Sommerfeld_factor_at_300_K": 41.0, "coefficient_at_300_K_cm³_per_s": 1.8e-06, "cross_section_cm²": {"150 K": 2.8e-13, "450 K": 1.3e-13}, "its_activation_energy_near_300_K_eV": -0.02}}, "agreement_between_methods": {"the_level_lies": {"in the gap's lower half": "HSE06, DD-r²SCAN, HISS and r²SCAN"}, "the_lower_barrier_on_the_curves_is": {"the hole's": "HSE06, DD-r²SCAN and HISS"}, "the_electron's_capture_is": {"inverted": "HSE06, DD-r²SCAN, HISS and r²SCAN"}, "the_hole's_capture_is": {"inverted": "HSE06, DD-r²SCAN, HISS and r²SCAN"}, "range_of_λ_among_the_hybrids_as_percent_of_its_mean": 20}, "atoms_in_HSE06": {"orbital_that_takes_the_carrier": "By Löwdin's projections at x = 0.5 and one k-point, which can make like atoms differ, it has 68% on N7 (mostly p), and 4% on the half of the atoms that is furthest from the defect.", "bonds_and_near_distances_that_change_most_Å_from_-1_to_-2": ["N7–Si2 1.712 → 1.623", "N7–Si1 1.701 → 1.620", "Si2–N10 1.721 → 1.756", "Si1–N11 1.733 → 1.767", "Si1–N9 1.716 → 1.749", "Si1–N8 1.729 → 1.759"], "columns": "atom | place at x = 0, in Å from the defect's middle | move to x = 1, in Å | moments at x = 0 and 1, in μB | Bader charges likewise", "nearest_atoms": ["C1 | 0.00 0.00 0.76 | 0.00 0.00 0.00 | 0.00 0.00 | 0.98 1.00", "C2 | 0.00 0.00 -0.76 | 0.00 0.00 0.00 | 0.00 0.00 | 1.01 1.00", "N1 | 0.02 1.23 0.00 | 0.00 0.00 0.00 | 0.00 0.00 | -1.44 -1.44", "N2 | 1.22 -0.54 -1.35 | 0.00 0.00 0.00 | 0.00 0.00 | -1.91 -1.91", "N3 | 1.22 -0.53 1.38 | 0.00 -0.01 -0.01 | 0.01 0.00 | -1.91 -1.91", "N4 | -1.27 -0.52 -1.35 | 0.00 0.00 0.00 | 0.00 0.00 | -1.92 -1.93", "N5 | -1.27 -0.51 1.35 | 0.00 -0.01 0.00 | 0.00 0.00 | -1.93 -1.93", "N6 | 0.06 1.54 -3.04 | 0.00 0.00 0.00 | 0.00 0.00 | -2.31 -2.31", "N7 | 0.01 1.54 3.06 | 0.07 0.00 -0.02 | 0.69 0.00 | -1.68 -2.31", "Si1 | 0.03 0.53 4.42 | -0.01 0.05 -0.08 | 0.05 0.00 | 3.19 3.19", "N8 | -1.38 -0.47 4.36 | 0.01 -0.03 0.01 | 0.03 0.00 | -2.38 -2.40", "Si2 | -0.20 3.23 2.92 | 0.00 -0.10 0.01 | 0.05 0.00 | 3.18 3.18", "N9 | 1.39 -0.53 4.38 | -0.01 0.00 0.02 | 0.01 0.00 | -2.39 -2.40", "N10 | 1.39 3.89 2.91 | -0.02 0.02 0.00 | 0.01 0.00 | -2.39 -2.40", "N11 | -0.01 1.47 5.88 | -0.01 0.00 -0.01 | 0.00 0.00 | -2.40 -2.40"]}, "curves_in_HSE06": {"columns": "x | Q in u½Å | the cell's energy in eV above its own minimum, of C_Si–C_Si(-1) | of C_Si–C_Si(-2). Brackets mark a point that the curve leaves out, as one charge's electrons are changing their state there or before it, and a dash one that wasn't obtained.", "points": ["-2.17 | -2.17 | 2.584 | 6.000", "-1.56 | -1.56 | 1.388 | 4.110", "-1.01 | -1.01 | 0.592 | 2.623", "-0.48 | -0.48 | 0.139 | 1.482", "0.00 | 0.00 | 0.000 | 0.693", "0.25 | 0.25 | 0.037 | 0.396", "0.50 | 0.50 | 0.148 | 0.179", "0.75 | 0.75 | 0.320 | 0.045", "1.00 | 1.00 | (0.476) | 0.000", "1.44 | 1.44 | (0.670) | 0.146", "1.89 | 1.89 | – | 0.608", "2.34 | 2.34 | – | 1.408", "2.80 | 2.80 | – | 2.607"]}, "host_crystal": {"primitive_cell_Å": ["0.0000 0.0000 -2.9061", "3.8027 -6.5865 0.0000", "-7.6055 0.0000 0.0000"], "supercell_matrix": [[0, 2, 1], [0, 1, -1], [-4, -1, 0]], "nearest_image_Å": 13.2, "means_over_directions_in_r²SCAN": {"optical_permittivity": 4.02, "static_permittivity": 7.75, "mean_longitudinal_optical_phonon_meV": 130}, "masses_of_one_band_and_valley_in_HSE06": {"electron": {"density_of_states": 0.71, "harmonic_mean": 0.47}, "hole": {"density_of_states": 1.0, "harmonic_mean": 0.96}}}, "notes_on_the_results": {"notes_with_values_in_HSE06_unless_they_name_another_method": ["This C_Si–C_Si(-1) lies 1.64 eV above the lowest that was found at that charge, and so is metastable. The level between the two charges' lowest states is at 3.05 eV from the valence band's edge.", "C_Si–C_Si(-1) is never the lowest charge (a negative U), by at least 0.14 eV: 0 and -2 are equal at 3.19 eV from the valence band's edge.", "In HSE06 the carrier changes its orbital on the defect between the minima. The curves keep to one orbital, so barriers beyond that change are less sure."]}, "run_times": ["HSE06 relaxation and search for lower electronic states in our DFT code, 4 runs (168 atoms): 18 to 32 s each on one H100.", "HSE06 in our DFT code: both charges' relaxations, the points of both curves, and the searches for lower electronic states (168 atoms): 169 s on one H100.", "HSE06 relaxation of the perfect supercell, and band edges in the primitive cell, in our DFT code (168 atoms): 27 s on one H200.", "HSE06 electron–phonon couplings with the band edges in our DFT code (168 atoms): 136 s on one H100.", "DD-r²SCAN in our DFT code: both charges' relaxations, the points of both curves, and the searches for lower electronic states (168 atoms): 210 s on one H100.", "DD-r²SCAN relaxation of the perfect supercell, and band edges in the primitive cell, in our DFT code (168 atoms): 17 s on one H200.", "HISS in our DFT code: both charges' relaxations, the points of both curves, and the searches for lower electronic states (168 atoms): 220 s on one H100.", "HISS relaxation of the perfect supercell, and band edges in the primitive cell, in our DFT code (168 atoms): 37 s on one H200.", "r²SCAN in our DFT code: both charges' relaxations, the points of both curves, and the searches for lower electronic states (168 atoms): 648 s on 32 vCPUs (AMD EPYC 9755).", "r²SCAN relaxation of the perfect supercell, and band edges in the primitive cell, in our DFT code (168 atoms): 12 s on 32 vCPUs (AMD EPYC)."]}